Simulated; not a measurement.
{"formula": "GdY15O24", "space_group": "C2", "property": "surface energy and band edges", "of": {"face": "(1 1 0)", "terminations": ["Y3O6, with Y at 0.27 Å beneath it as cut", "YO2, with O at 0.18 Å beneath it as cut"]}, "method": {"name": "r²SCAN on a slab, with HSE06 for the band edges that are marked so", "program": "dft", "known_error": "Magnets with a gap are untested, and on ten faces of other crystals ionisation energies were on average 0.8 eV too low in r²SCAN and 0.4 eV off in HSE06, and up to 1.7 and 1.1 too low."}, "notes": ["The slab was started in the crystal's magnetic order, and no other was tried at the face.", "The band edges are the crystal's own, and leave out the face's states in the gap, which either side may hold.", "The moments are sizes, for each element's outermost atoms, however deep those lie. Each is within a sphere whose radius is about 0.4 of its atom's shortest bond, so a change in that bond at the face changes the value by that alone.", "The cut breaks 13.8 Y–O (2.25 to 2.34 Å) and 1.3 Gd–O (2.28 Å) bonds per nm², for the two new faces together.", "The slab's two sides differ, so its energy and stress are their means, and any pair of numbers is in the order of the terminations.", "The slab's atoms weren't shaken in DFT, so any distortion that orders the orbitals at the face may have been missed. In our tests with a U on six faces whose ions have a choice of orbitals, shaking lowered two surface energies, by 12 and 23%.", "The slab is bare and stoichiometric. A learned potential (PET-OMat, with Tb for Gd) chose its cut and starting positions, from which r²SCAN relaxed it, with its middle held. A reconstruction may have been missed.", "The remaining notes are on the crystal's structure and ground state.", "The gap in r²SCAN is typically 20 to 30% too narrow, by our tests.", "r²SCAN can choose the wrong magnetic order, or give one to a crystal that really has none."], "caution": "Some of these results are doubtful; see the notes after them.", "structure": {"cell": {"a": 15.011, "b": 10.625, "c": 10.62, "beta": 134.96}, "sites": [["Gd", "2a", 0, -0.0004, 0], ["Y", "2a", 0, 0.5005, 0], ["Y", "2b", 0, 0.4352, 0.5], ["Y", "2b", 0, 0.9353, 0.5], ["Y", "4c", 0.0329, 0.2183, 0.7827], ["Y", "4c", 0.0325, 0.7172, 0.283], ["Y", "4c", 0.2494, 0.2171, 0.7489], ["Y", "4c", 0.2494, 0.4675, 0.5315], ["Y", "4c", 0.2498, 0.4679, 0.0327], ["Y", "4c", 0.2496, 0.7183, 0.7494], ["O", "4c", 0.1091, 0.0878, 0.7074], ["O", "4c", 0.1093, 0.3479, 0.0111], ["O", "4c", 0.1092, 0.5879, 0.5111], ["O", "4c", 0.1108, 0.8459, 0.2106], ["O", "4c", 0.1194, 0.3164, 0.4789], ["O", "4c", 0.1202, 0.6197, 0.9797], ["O", "4c", 0.12, 0.8165, 0.7607], ["O", "4c", 0.1213, 0.1201, 0.264], ["O", "4c", 0.1521, 0.3586, 0.7819], ["O", "4c", 0.1514, 0.5764, 0.2813], ["O", "4c", 0.1515, 0.8585, 0.5218], ["O", "4c", 0.1532, 0.0789, 0.0223]], "relaxed_in": "r²SCAN", "starting_structure": "a guess, made by putting other elements into another crystal's structure, and relaxing or resizing it with learned potentials", "slab": {"atoms": 120, "thickness_A": 22.5, "surface_cell": {"a": 9.2, "b": 9.2, "gamma": 70.5}}}, "values": {"mean_surface_energy_J_per_m2": 1.34, "ionisation_energy_eV": [5.03, 5.16], "electron_affinity_eV": [0.52, 0.65], "ionisation_energy_hse06_eV": [5.77, 5.89], "electron_affinity_hse06_eV": [0.19, 0.3], "filled_surface_states_above_valence_top_eV": 0.38, "empty_surface_states_below_conduction_bottom_eV": 0.71, "mean_tensile_surface_stress_averaged_over_directions_N_per_m": 0.3, "outer_atoms_move_out_from_slab_middle_A": [{"Y": -0.18, "O": {"least": -0.22, "greatest": 0.05}}, {"O": -0.06, "Y": -0.21}], "moment_within_spheres_of_topmost_atoms_μB": [{"Gd": 6.84}, {"Gd": 6.82}], "their_moment_within_spheres_in_the_crystal_μB": [{"Gd": 6.85}, {"Gd": 6.85}]}, "ground_state": {"method": "r²SCAN", "program": "dft", "energy_above_hull_meV_per_atom": 0, "magnetic_order": "ferromagnetic", "kind_of_order_is_decided_in_this_method": false}, "notes_on_the_results": {"notes": ["The lowest of the face's empty states lies only 1.23 eV under the lower of the two vacuum levels. If it's on that side, it may reach well outside the face.", "Another cut of this face gives 1.34 J/m², as the mean of its two sides.", "The remaining notes are on the crystal's structure and ground state.", "The magnetic order is undecided, since the lowest states are too close to rank with confidence. The spins lie 9.2 Å or more apart and hardly couple, so they would be paramagnetic at all but the lowest temperatures."]}, "run_times": {"this_property": ["The learned potential PET-OMat, first guess at the structure, which DFT may not use (40 atoms): 9 s on 4 vCPUs (AMD EPYC).", "The learned potential PET-OMat, screening and relaxations of candidate slabs, 4 runs: from 66 s (at most 96 atoms, 1 face) to 5.2 min (at most 96 atoms, 7 faces) on 16 vCPUs, summing to 12 min.", "r²SCAN single point, 23 runs (spin-polarised): from 37 s (40 atoms, 32 k-points) to 8.1 min (240 atoms, 4 k-points, cell with vacuum) on 16 vCPUs (AMD EPYC), summing to 58 min.", "r²SCAN relaxation in a fixed cell, 9 runs (4 k-points, spin-polarised, cell with vacuum): from 77 s (80 atoms, 4 steps) to 3.3 min (160 atoms, 4 steps) on 16 vCPUs (AMD EPYC), summing to 18 min.", "r²SCAN relaxation in a fixed cell (240 atoms, 4 k-points, spin-polarised, cell with vacuum, 5 steps): 6.7 min on 32 vCPUs (AMD EPYC).", "r²SCAN single point with band energies, 7 runs (spin-polarised): from 15 s (40 atoms, 2×2×2 k-mesh, bands at 1 k-point) to 26 min (240 atoms, 4 k-points, bands at 14 k-points, cell with vacuum) on 16 vCPUs, summing to 51 min.", "HSE06 single point with band energies (40 atoms, 2×2×2 k-mesh, bands at 3 k-points, spin-polarised): 2.0 min on 16 vCPUs (AMD EPYC).", "HSE06 single point, 5 runs (spin-polarised, cell with vacuum): from 3.2 min (80 atoms, 4 k-points) to 5.3 min (160 atoms, 1 k-point) on 16 vCPUs (AMD EPYC), summing to 22 min.", "Together these used 47 vCPU-hours.", "These runs were for 5 cuts of its faces together."]}}